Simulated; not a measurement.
{"formula": "VWCrMn", "space_group": "F-43m", "property": "Bader charges", "method": {"name": "r²SCAN, with Bader's analysis of the density", "program": "our DFT code", "known_error": "In our tests on over 100 crystals, our DFT code's and VASP's mean charges of an element differed by 0.01 e in the median, and by about 0.3 e at most, in perchlorates, where our DFT code's match a calculation with all the electrons."}, "notes": ["A Bader charge is not an oxidation state: in a salt it's usually smaller, and in an alloy it also counts how the atoms share the space.", "Our own script averages the atoms' charges, and gives any maximum of the density on a bond between two like atoms of a non-metal or metalloid to those atoms.", "Electrons between the atoms, as in an electride, count as an atom's unless the density has a maximum there.", "The values leave out spin–orbit coupling.", "The remaining notes are on the crystal's structure and ground state.", "r²SCAN puts the magnetic metals Cr, Fe and Co too low in energy beside many of their compounds, so one that has been made can seem unstable, most of all where that element is among its competing phases.", "r²SCAN can give a metal moments that are too large, or that the real one lacks, and can choose the wrong order."], "values": {"mean_charges_e": {"V": 0.87, "W": -0.48, "Cr": 0.04, "Mn": -0.42}, "mean_basin_volumes_Å3": {"V": 10.0, "W": 17.4, "Cr": 11.6, "Mn": 12.6}}, "structure": {"cell": {"a": 5.912}, "sites": [["V", "4a", 0, 0, 0], ["W", "4b", 0.5, 0.5, 0.5], ["Cr", "4c", 0.25, 0.25, 0.25], ["Mn", "4d", 0.75, 0.75, 0.75]], "relaxed_in": "r²SCAN", "starting_structure": "a calculated one from the Alexandria database"}, "ground_state": {"method": "r²SCAN", "program": "our DFT code", "energy_above_hull_meV_per_atom": 137, "magnetic_order": "ferrimagnetic"}, "run_times": {"this_property": ["Our DFT code, r²SCAN single point with Bader charges (4 atoms, 16×16×16 k-mesh, spin-polarised): 69 s on 4 vCPUs (AMD EPYC)."]}}